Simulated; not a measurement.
{"formula": "La2RuCu3Sn4", "space_group": "P-4m2", "property": "relaxed structure and formation energy", "method": {"name": "r²SCAN", "program": "dft", "known_error": "On alloys and other crystals with few anions or none in our tests, it missed measured formation enthalpies by 0.05 eV per atom and volumes by 1.5% on average. Its competing phases and elements may have used any of our builds. Put on one zero, their energies agreed within 0.13 meV per atom in nine of ten, but about one magnetic run in fifty ended in another state."}, "notes": ["A learned potential took the relaxation's first steps, and DFT finished it. No distortion of lower symmetry was looked for, except any that an order of spins or orbitals brings, so the crystal may be unstable against one.", "The values with spin–orbit coupling rest on a further run, with no atom moved and the spins started along c. All the others leave it out.", "The hull is built from a list of measured and predicted phases of these elements, in the same method. Most of those were relaxed by a learned potential and then loosely by DFT, which in a few left the potential's cell as it was.", "In our tests the cohesive energies of 22 transition metals missed by 0.4 eV per atom on average, and a compound carries its elements' errors in proportion.", "The states at the Fermi level are averaged over about 0.1 eV.", "A label such as Cu1 counts that element's sites, in the structure's order.", "The formation energy is relative to double hcp La, hcp Ru, fcc Cu and grey Sn.", "Our list of phases has no other structure of this formula, so none was compared.", "r²SCAN puts grey tin, the reference for Sn, about 0.1 eV per atom too far below white tin, the metal (against the real difference in Mehl et al., arXiv:2010.07168). So a metal's formation energy can be about 0.1 eV too high for each Sn atom, as our fit to measured intermetallics also finds, with a wide scatter. That changes its energy above the hull only where elemental Sn is a competing phase.", "The magnetic orders were compared without spin–orbit coupling, which is strong on Ru, and can change which is lowest."], "caution": "Some of these results are doubtful; see the notes after them.", "values": {"formation_energy_eV_per_atom": -0.442, "energy_above_hull_meV_per_atom": 53, "cohesive_energy_eV_per_atom": 4.33, "band_gap_eV": 0.0, "states_at_fermi_level_per_eV_per_atom": 0.39, "unenhanced_sommerfeld_coefficient_mJ_per_K2_per_mol_of_atoms": 0.93, "density_g_per_cm3": 8.0, "volume_Å3_per_atom": 21.68, "magnetic_order": "antiferromagnetic", "kind_of_order_is_decided_in_this_method": true, "net_moment_μB_per_formula_unit": 0.0, "formation_energy_with_spin_orbit_eV_per_atom": -0.443, "band_gap_with_spin_orbit_eV": 0.0, "states_at_fermi_level_with_spin_orbit_per_eV_per_atom": 0.4, "dimensions_of_bonding": 3, "is_polar": false, "nearest_neighbours_Å": {"Cu–Sn": 2.56, "Ru–Sn": 2.64, "La–Sn": 3.41}, "neighbours": {"La": "8 Sn (4 at 3.41 and 4 at 3.55 Å), 2 Ru at 3.43 Å and 6 Cu (2 at 3.43 and 4 at 3.46 Å) [1 more Sn at 3.96 Å]", "Ru": "4 Sn at 2.64 Å, 4 Cu at 3.19 Å and 4 La at 3.43 Å", "Cu1": "4 Sn at 2.64 Å, 4 Ru at 3.19 Å and 4 La at 3.43 Å", "Cu2": "5 Sn (1 at 2.56 and 4 at 2.66 Å) and 4 La at 3.46 Å", "Sn1 and Sn2": "4 Cu at 2.66 Å, 4 Sn at 3.19 Å and 4 La at 3.55 Å [distorted cuboctahedron]", "Sn3": "3 Cu (1 at 2.56 and 2 at 2.64 Å), 2 Ru at 2.64 Å and 4 La at 3.41 Å [1 more La at 3.96 Å]"}, "lowest_mixture_of_other_formulas": [{"formula": "LaCu2Sn2", "space_group": "P4/nmm", "share_of_atoms": 0.688, "formation_energy_eV_per_atom": -0.501, "structure_is_from": "the Materials Project"}, {"formula": "LaRuSn3", "space_group": "Pm-3n", "share_of_atoms": 0.125, "formation_energy_eV_per_atom": -0.564, "structure_is_from": "the Materials Project"}, {"formula": "La3Cu2Sn4", "space_group": "C2/m", "share_of_atoms": 0.113, "formation_energy_eV_per_atom": -0.714, "structure_is_from": "Alexandria"}, {"formula": "Ru", "share_of_atoms": 0.075}], "energy_above_that_mixture_meV_per_atom": 53}, "structure": {"cell": {"a": 4.508, "c": 10.668}, "sites": [["La", "2g", 0, 0.5, 0.2423], ["Ru", "1a", 0, 0, 0], ["Cu", "1b", 0.5, 0.5, 0], ["Cu", "2g", 0, 0.5, 0.6316], ["Sn", "1c", 0.5, 0.5, 0.5], ["Sn", "1d", 0, 0, 0.5], ["Sn", "2g", 0, 0.5, 0.8714]], "relaxed_in": "r²SCAN", "before_relaxation": {"source": "a calculated one from the Alexandria database", "space_group": "P-4m2", "cell": {"a": 4.548, "c": 10.675}, "sites": [["La", "2g", 0, 0.5, 0.2382], ["Ru", "1a", 0, 0, 0], ["Cu", "1b", 0.5, 0.5, 0], ["Cu", "2g", 0, 0.5, 0.633], ["Sn", "1c", 0.5, 0.5, 0.5], ["Sn", "1d", 0, 0, 0.5], ["Sn", "2g", 0, 0.5, 0.8733]]}}, "notes_on_the_results": {"notes": ["Only some starts reach its moments, and DFT often gives such a metal moments that the real one lacks, so this one's may not be real."]}, "run_times": {"relaxation_and_ground_state": ["The learned potential PET-MAD, first guess at the structure, which DFT may not use (10 atoms): 12 s on 4 vCPUs (AMD EPYC).", "r²SCAN single point, 10 runs: from 15 s (10 atoms, 144 k-points, light settings) to 60 s (20 atoms, 72 k-points, spin-polarised, light settings) on 4 vCPUs (AMD EPYC), summing to 5.6 min.", "r²SCAN single point, 3 runs (20 atoms, spin-polarised): from 20 s (72 k-points, light settings) to 50 s (243 k-points) on 16 vCPUs (AMD EPYC), summing to 1.7 min.", "r²SCAN relaxation, 4 runs: from 12 s (10 atoms, 192 k-points, 5 steps) to 56 s (20 atoms, 100 k-points, spin-polarised, 5 steps) on 16 vCPUs (AMD EPYC), summing to 98 s.", "r²SCAN single point with band energies (20 atoms, 243 k-points, bands at 60 k-points, spin-polarised): 82 s on 16 vCPUs (AMD EPYC).", "r²SCAN single point with density of states (20 atoms, 75 k-points, 600-point k-mesh for the density of states, spin-polarised): 61 s on 16 vCPUs (AMD EPYC).", "r²SCAN+SOC single point with density of states (20 atoms, 75 k-points, 600-point k-mesh for the density of states): 2.3 min on 16 vCPUs (AMD EPYC).", "Together these used 2.5 vCPU-hours."]}}